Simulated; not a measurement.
{"material": "Fd-3m TiW(100) [bcc (100)] on Pmmn Cu₃Sn(021)", "family": "joints between two conductors", "design": {"substrate": "Cu3Sn", "film": "TiW", "fit": 1}, "method": "One abrupt interface between two stoichiometric slabs in vacuum, at 0 K, with the film strained to the substrate. Indices are on the axes of each space group's standard setting. Each crystal was relaxed beforehand in r²SCAN+rVV10 in VASP. The learned potential PET-MAD ranked its faces and endings, and with D3 chose the arrangement, and but for magnetic metals and some other magnets set the film's thinning and inner displacements and each slab's far face, which DFT holds as they are. r²SCAN+rVV10 in our DFT code (PAW, 480 eV, dipole correction) relaxed up to 6 Å on each side of the interface, and the same atoms of each slab alone, for up to three pairs of endings. The values are those of the pair with the highest work of separation less the cost of its two cuts, which is the potential's less what the bare slabs gain in DFT.", "check_against_measurements": {"summary": "The works were compared with published values for 30 pairs. The 6 pairs of solid elements, whose values rest on estimated surface energies, were 0.27 J/m² off (root mean square), but the 24 of a metal on a carbide, nitride or boride, mostly measured as liquid drops and then raised by 28% (the median by which the solid metals' calculated surface energies exceed their liquids' measured surface tensions), were 1.3 J/m² too high on average, and their differences hardly beat predicting none (1.15 against 1.26 J/m²). The work functions of 41 faces, nearly all of elements, were 0.31 eV off, and 0.11 eV too low on average. Works between other compounds, and the distance, are unchecked. About a fifth of the library was added after this comparison: most of its magnets, ordered alloys and semimetals, every crystal of over 24 atoms, and those with Pr, Nd or a noble gas.", "properties": {"work of separation": {"bar": "missed, with an error in a change of 1.18 J/m², against a bar of 0.45 and 1.44 for predicting no change", "least_change_taken_as_resolved": "1.45 J/m²"}, "contact potential": {"bar": "missed, with an error in a change of 0.41 eV, against a bar of 0.30 and 0.82 for predicting no change", "least_change_taken_as_resolved": "0.45 eV"}}}, "warnings": ["TiW is a small ordered cell, which stands for a crystal whose mixed atoms are usually disordered.", "Nothing tests how far the two crystals would react in time, or whether this interface could be grown. Other faces, endings or oxygen contents can give very different values."], "caution": "Some of these results are doubtful; see the notes after them.", "substrate": {"formula": "Cu3Sn", "space_group": "Pmmn", "lattice_lengths_A": [4.282, 5.459, 4.757], "face": "(021)", "cells_in_the_ending": 1, "outer_planes_before_relaxing": "Cu₃Sn, Cu₃Sn at 0.9 Å, Cu₃Sn at 2.4 Å", "on_the_relaxed_bare_face": "each element's outermost atom lies at a depth of 0.0 Å for Sn and 0.2 Å for Cu", "bare_work_function_eV": 4.52}, "film": {"formula": "TiW", "space_group": "Fd-3m", "lattice_lengths_A": [6.341, 6.341, 6.341], "face": "(100)", "cells_in_the_ending": 1, "outer_planes_before_relaxing": "TiW, TiW at 1.6 Å", "on_the_relaxed_bare_face": "each element's outermost atom lies at a depth of 0.0 Å for Ti and 0.2 Å for W", "note": "The lattice lengths are the unstrained crystal's, and the bare levels the strained film's.", "bare_work_function_eV": 4.09}, "fit": "5 cells of TiW(100) on 2 of Cu₃Sn(021), with [011] along [100], in 93.9 Å² and 160 atoms; the film is strained by −2.1% and −4.5% in the plane and +4.0% along its normal", "values": {"work_of_separation_J_per_m2": 3.26, "shortest_distance_across_A": 2.51, "contact_potential_eV": -0.44}, "standard_errors": {}, "definitions": {"work_of_separation_J_per_m2": "The energy to part the interface into two relaxed slabs, with the film still strained.", "shortest_distance_across_A": "The shortest distance between an atom of the substrate and one of the film.", "contact_potential_eV": "The film's work function less the substrate's, on the bare faces that join."}, "search": ["the learned potential PET-MAD, with D3's dispersion, relaxed 32 placings, and has a work of separation of 3.54 J/m² for this one", "Cu₃Sn ends, before relaxing and in one cell of its face, in Cu₃Sn, Cu₃Sn at 0.9 Å, Cu₃Sn at 2.4 Å", "TiW ends, before relaxing and in one cell of its face, in TiW, TiW at 1.6 Å", "TiW's indices are on its ordered cell's axes, and its (100) is the (100) face of its parent bcc"], "other_endings": [], "bonding": "shortest distance across 2.51 Å (Ti–Cu, the film's atom first); contacts within 1.17 times their covalent radii and 0.7 Å of both atoms' shortest: Ti–Cu 18.1 per nm² at 2.51–3.01 Å, W–Cu 18.1 per nm² at 2.52–3.15 Å, W–Sn 5.3 per nm² at 2.73–3.18 Å, Ti–Sn 7.5 per nm² at 2.85–3.03 Å", "structure": {"cell_A": [[4.282, 0.0, 0.0], [0.0, 21.937, 0.0], [0.0, 0.0, 38.4]], "symbols": "Cu Cu Sn Cu Cu Sn Cu Cu Cu Cu Sn Cu Cu Sn Cu Cu Cu Cu Sn Cu Cu Sn Cu Cu Cu Cu Sn Cu Cu Sn Cu Cu Cu Cu Sn Cu Cu Sn Cu Cu Cu Cu Sn Cu Cu Sn Cu Cu Cu Cu Sn Cu Cu Sn Cu Cu Cu Cu Sn Cu Cu Sn Cu Cu Cu Cu Sn Cu Cu Sn Cu Cu Cu Cu Sn Cu Cu Sn Cu Cu Ti W Ti W Ti W Ti W Ti W Ti W Ti W Ti W Ti W Ti W Ti W Ti W Ti W Ti W Ti W Ti W Ti W Ti W Ti W Ti W Ti W Ti W Ti W Ti W Ti W Ti W Ti W Ti W Ti W Ti W Ti W Ti W Ti W Ti W Ti W Ti W Ti W Ti W Ti W Ti W", "substrate_atoms": 80, "positions_from_the_learned_potential_A": [[4.28, 10.46, 7.55], [4.28, 7.54, 7.63], [4.28, 4.82, 7.29], [4.28, 2.13, 7.63], [2.14, 0.82, 8.13], [2.14, 9.0, 7.85], [2.14, 6.27, 8.15], [2.14, 3.38, 8.18], [4.28, 6.27, 9.72], [4.28, 3.5, 9.8], [4.28, 0.73, 9.83], [4.28, 8.93, 9.78], [2.14, 7.66, 10.39], [2.14, 4.89, 10.47], [2.14, 2.19, 10.51], [2.14, 10.16, 10.51], [4.28, 2.24, 12.04], [0.0, 10.27, 12.08], [0.0, 7.55, 12.08], [0.0, 4.8, 12.1], [2.14, 3.46, 12.75], [2.14, 0.74, 12.77], [2.14, 9.04, 12.91], [2.14, 6.19, 12.82], [4.28, 9.38, 14.56], [0.0, 6.1, 14.38], [0.0, 3.4, 14.5], [0.0, 0.64, 14.45], [2.14, 10.45, 15.43], [2.14, 7.63, 15.2], [2.14, 4.78, 14.83], [2.14, 1.98, 15.18], [4.27, 4.89, 18.15], [4.28, 1.77, 16.74], [4.28, 9.52, 17.49], [4.27, 6.97, 16.73], [2.13, 5.63, 17.04], [2.14, 3.07, 17.65], [2.14, 0.47, 17.15], [2.14, 7.69, 18.11], [4.28, 21.43, 7.55], [4.28, 18.51, 7.63], [4.28, 15.79, 7.29], [4.28, 13.1, 7.63], [2.14, 11.79, 8.13], [2.14, 19.97, 7.85], [2.14, 17.24, 8.15], [2.14, 14.35, 8.18], [4.28, 17.24, 9.72], [4.28, 14.47, 9.8], [4.28, 11.7, 9.83], [4.28, 19.9, 9.78], [2.14, 18.62, 10.39], [2.14, 15.86, 10.47], [2.14, 13.16, 10.51], [2.14, 21.13, 10.51], [4.28, 13.2, 12.04], [0.0, 21.24, 12.08], [0.0, 18.52, 12.08], [0.0, 15.77, 12.1], [2.14, 14.38, 12.86], [2.14, 11.69, 13.06], [2.14, 19.94, 12.74], [2.14, 17.05, 12.81], [0.0, 20.0, 14.26], [4.28, 17.08, 14.24], [4.28, 14.28, 14.59], [4.28, 11.77, 16.14], [2.14, 21.23, 14.97], [2.14, 18.56, 15.09], [2.13, 15.87, 14.98], [2.14, 13.01, 15.53], [4.28, 16.48, 16.6], [4.28, 13.61, 17.98], [4.28, 20.9, 16.71], [4.28, 18.48, 18.23], [2.14, 17.59, 17.36], [2.14, 15.07, 17.41], [2.13, 11.76, 17.69], [2.14, 20.17, 18.21], [2.14, 16.04, 31.11], [4.28, 13.84, 30.85], [2.14, 13.84, 29.42], [4.28, 16.03, 29.41], [4.28, 13.84, 27.79], [2.14, 16.04, 27.76], [4.28, 16.04, 26.14], [2.14, 13.84, 26.13], [2.14, 16.03, 24.49], [4.28, 13.84, 24.51], [2.14, 13.84, 22.85], [4.28, 16.0, 22.85], [4.28, 13.81, 21.2], [2.14, 15.95, 21.2], [4.28, 16.03, 19.38], [2.14, 13.62, 19.7], [2.14, 11.65, 31.11], [4.28, 9.46, 30.85], [2.14, 9.45, 29.42], [4.28, 11.65, 29.41], [4.28, 9.45, 27.79], [2.14, 11.65, 27.76], [4.28, 11.65, 26.14], [2.14, 9.45, 26.13], [2.14, 11.64, 24.52], [4.28, 9.43, 24.51], [2.14, 9.44, 22.85], [4.28, 11.64, 22.92], [4.28, 9.48, 21.22], [2.14, 11.63, 21.33], [4.28, 11.59, 19.49], [2.14, 9.71, 19.64], [2.14, 7.26, 31.11], [4.28, 5.07, 30.85], [2.14, 5.07, 29.42], [4.28, 7.26, 29.41], [4.28, 5.07, 27.79], [2.14, 7.26, 27.76], [4.28, 7.26, 26.14], [2.14, 5.07, 26.13], [2.14, 7.26, 24.48], [4.28, 5.08, 24.48], [2.14, 5.1, 22.8], [4.28, 7.27, 22.8], [4.28, 5.06, 21.15], [2.13, 7.32, 21.13], [4.28, 7.27, 19.45], [2.13, 5.11, 19.66], [2.14, 2.88, 31.11], [4.28, 0.68, 30.85], [2.14, 0.68, 29.42], [4.28, 2.87, 29.41], [4.28, 0.68, 27.79], [2.14, 2.87, 27.76], [4.28, 2.87, 26.14], [2.14, 0.68, 26.13], [2.14, 2.89, 24.49], [4.28, 0.68, 24.51], [2.14, 0.68, 22.87], [4.28, 2.9, 22.86], [4.28, 0.69, 21.32], [2.14, 2.9, 21.23], [4.28, 2.67, 19.57], [2.14, 0.72, 19.71], [2.14, 20.43, 31.11], [4.28, 18.23, 30.85], [2.14, 18.23, 29.42], [4.28, 20.42, 29.41], [4.28, 18.23, 27.79], [2.14, 20.42, 27.76], [4.28, 20.42, 26.14], [2.14, 18.23, 26.13], [2.14, 20.42, 24.5], [4.28, 18.22, 24.5], [2.14, 18.21, 22.83], [4.28, 20.41, 22.87], [4.28, 18.2, 21.21], [2.14, 20.42, 21.24], [4.28, 20.62, 19.62], [2.14, 18.14, 19.82]], "relaxed_positions_A": [[4.28, 10.46, 7.55], [4.28, 7.54, 7.63], [4.28, 4.82, 7.29], [4.28, 2.13, 7.63], [2.14, 0.82, 8.13], [2.14, 9.0, 7.85], [2.14, 6.27, 8.15], [2.14, 3.38, 8.18], [4.28, 6.27, 9.72], [4.28, 3.5, 9.8], [4.28, 0.73, 9.83], [4.28, 8.93, 9.78], [2.14, 7.66, 10.39], [2.14, 4.89, 10.47], [2.14, 2.19, 10.51], [2.14, 10.16, 10.51], [4.28, 2.24, 12.04], [0.0, 10.27, 12.08], [0.0, 7.55, 12.08], [0.0, 4.8, 12.1], [2.14, 3.48, 12.74], [2.14, 0.75, 12.79], [2.14, 9.03, 12.91], [2.14, 6.18, 12.83], [4.28, 9.33, 14.55], [-0.0, 6.06, 14.39], [-0.0, 3.38, 14.52], [-0.0, 0.64, 14.51], [2.14, 10.44, 15.37], [2.14, 7.6, 15.21], [2.14, 4.77, 14.84], [2.14, 1.97, 15.23], [4.28, 4.92, 18.22], [4.28, 1.77, 16.83], [4.28, 9.55, 17.45], [4.28, 6.97, 16.74], [2.14, 5.63, 17.09], [2.14, 3.09, 17.73], [2.14, 0.48, 17.21], [2.14, 7.75, 18.07], [4.28, 21.43, 7.55], [4.28, 18.51, 7.63], [4.28, 15.79, 7.29], [4.28, 13.1, 7.63], [2.14, 11.79, 8.13], [2.14, 19.97, 7.85], [2.14, 17.24, 8.15], [2.14, 14.35, 8.18], [4.28, 17.24, 9.72], [4.28, 14.47, 9.8], [4.28, 11.7, 9.83], [4.28, 19.9, 9.78], [2.14, 18.62, 10.39], [2.14, 15.86, 10.47], [2.14, 13.16, 10.51], [2.14, 21.13, 10.51], [4.28, 13.2, 12.04], [0.0, 21.24, 12.08], [0.0, 18.52, 12.08], [0.0, 15.77, 12.1], [2.14, 14.42, 12.84], [2.14, 11.69, 13.0], [2.14, 19.96, 12.75], [2.14, 17.05, 12.82], [-0.0, 20.02, 14.27], [4.28, 17.07, 14.27], [4.28, 14.3, 14.58], [4.28, 11.76, 16.07], [2.14, 21.26, 15.0], [2.14, 18.59, 15.09], [2.14, 15.86, 15.02], [2.14, 13.0, 15.45], [4.28, 16.41, 16.62], [4.28, 13.57, 17.93], [4.28, 20.9, 16.74], [4.28, 18.45, 18.25], [2.14, 17.56, 17.37], [2.14, 15.03, 17.49], [2.14, 11.74, 17.62], [2.14, 20.11, 18.19], [2.14, 16.01, 31.2], [4.28, 13.82, 30.94], [2.14, 13.82, 29.51], [4.28, 16.01, 29.5], [4.28, 13.82, 27.88], [2.14, 16.01, 27.85], [4.28, 16.01, 26.23], [2.14, 13.82, 26.22], [2.14, 16.01, 24.54], [4.28, 13.84, 24.58], [2.14, 13.84, 22.91], [4.28, 15.98, 22.87], [4.28, 13.77, 21.21], [2.14, 15.93, 21.25], [4.28, 16.03, 19.38], [2.14, 13.44, 19.7], [2.14, 11.63, 31.2], [4.28, 9.43, 30.94], [2.14, 9.43, 29.51], [4.28, 11.62, 29.5], [4.28, 9.43, 27.88], [2.14, 11.62, 27.85], [4.28, 11.63, 26.23], [2.14, 9.43, 26.22], [2.14, 11.62, 24.58], [4.28, 9.41, 24.58], [2.14, 9.38, 22.93], [4.28, 11.62, 23.03], [4.28, 9.49, 21.26], [2.14, 11.6, 21.46], [4.28, 11.57, 19.45], [2.14, 9.79, 19.64], [2.14, 7.24, 31.2], [4.28, 5.05, 30.94], [2.14, 5.04, 29.51], [4.28, 7.24, 29.5], [4.28, 5.04, 27.88], [2.14, 7.24, 27.85], [4.28, 7.24, 26.23], [2.14, 5.04, 26.22], [2.14, 7.23, 24.55], [4.28, 5.06, 24.56], [2.14, 5.09, 22.83], [4.28, 7.26, 22.83], [4.28, 5.06, 21.18], [2.14, 7.31, 21.19], [4.28, 7.32, 19.45], [2.14, 5.18, 19.72], [2.14, 2.85, 31.2], [4.28, 0.66, 30.94], [2.14, 0.66, 29.51], [4.28, 2.85, 29.5], [4.28, 0.66, 27.88], [2.14, 2.85, 27.85], [4.28, 2.85, 26.23], [2.14, 0.66, 26.22], [2.14, 2.87, 24.54], [4.28, 0.66, 24.58], [2.14, 0.65, 22.89], [4.28, 2.89, 22.88], [4.28, 0.66, 21.37], [2.14, 2.9, 21.28], [4.28, 2.6, 19.6], [2.14, 0.66, 19.78], [2.14, 20.4, 31.2], [4.28, 18.21, 30.94], [2.14, 18.2, 29.51], [4.28, 20.4, 29.5], [4.28, 18.21, 27.88], [2.14, 20.4, 27.85], [4.28, 20.4, 26.23], [2.14, 18.21, 26.22], [2.14, 20.39, 24.56], [4.28, 18.2, 24.57], [2.14, 18.18, 22.87], [4.28, 20.38, 22.9], [4.28, 18.18, 21.25], [2.14, 20.36, 21.29], [4.28, 20.63, 19.63], [2.14, 18.08, 19.84]], "largest_force_eV_per_A": 0.016}, "notes_on_the_results": {"warnings": ["The joined cell has rearranged, moving an atom of Cu in Cu₃Sn by 1.6 Å, and another search could end elsewhere.", "The crystals have begun to react or mix, and the values include that. These atoms have lost at least half of their shortest bonds to their own crystal, and are bonded to the other: 1 Cu of Cu₃Sn (from Cu to W)."]}, "run_times": ["structure search with the learned potential PET-MAD and D3 (160 atoms): 285 s on 16 vCPUs (AMD EPYC).", "r²SCAN+rVV10 relaxation of a slab in our DFT code, 3 runs (80 to 160 atoms): 156 to 1,488 s each on 16 vCPUs (AMD EPYC, Intel Xeon).", "r²SCAN+rVV10 single point of a slab in our DFT code (160 atoms): 330 s on 60 vCPUs (Intel Xeon).", "r²SCAN+rVV10 single point of a slab in our DFT code, 2 runs (80 atoms): 152 to 246 s each on 16 vCPUs (Intel Xeon)."]}